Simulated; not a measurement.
{"formula": "Ca2Mg2Cu", "space_group": "Ibam", "property": "orbital make-up of the electronic states", "method": {"name": "r²SCAN, with Löwdin's projections of the states", "program": "our DFT code", "known_error": "In our tests on 61 crystals, our DFT code and VASP agreed within 0.05 eV on a centre and 1 point on a share nine times in ten, but another choice of orbitals often changes a share by 10 to 60% of itself, and typically moves a centre by 0.1 eV, or by 0.3 for an early metal's d and 0.7 for a metal's p."}, "notes": ["Our DFT code projects the states on free atoms' orbitals, made orthogonal by Löwdin's method, and our own script averages over energy, so counts and shares are approximate.", "A shell's centre is the mean energy of the middle 80% of its filled states, over all its element's atoms, and its marks are the means around their 10% and 90% points. Its count includes its share of the bonds, so a formally empty shell has one too.", "Energies are from the Fermi level, and states are counted down to −12 eV. A shell may have gaps between its marks, so its centre is a mean and needn't be a level. Weight in a distant band can pull a mark far out, and the centre too.", "Densities of states are of both spins, and are converged to about 5%, except beside narrow peaks and in dips. Those at the Fermi level are averaged over about 0.1 eV, so beside a steep edge they take in its tail.", "The empty d shell of Ca is projected on for the shares, and not for the counts.", "The d shell of Ca is wide enough to take in part of the neighbours' states, so its weight at the Fermi level can be too high."], "caution": "Some of these results are doubtful; see the notes after them.", "values": {"filled_shells": {"Cu 3d": {"electrons_per_atom": 9.9, "centre_eV": -3.11, "lower_mark_eV": -3.5, "upper_mark_eV": -2.6}}, "states_at_the_fermi_level_per_eV_per_atom": 0.64, "mean_states_per_eV_per_atom_in_ranges_from_the_fermi_level": {"−1.5 to 0 eV": 0.5, "−0.3 to 0 eV": 0.65, "0 to 0.3 eV": 0.6, "0 to 1.5 eV": 0.75}, "shares_at_the_fermi_level_percent": {"Ca 3d": 47, "Cu 3d": 2, "the rest": 51}, "states_at_the_fermi_level_per_eV_per_atom_of_its_element": {"Ca 3d": 0.75, "Cu 3d": 0.079}}, "structure": {"cell": {"a": 6.606, "b": 14.199, "c": 5.686}, "sites": [["Ca", "8j", 0.1838, 0.1684, 0], ["Mg", "8j", 0.1764, 0.432, 0], ["Cu", "4a", 0, 0, 0.25]], "relaxed_in": "r²SCAN", "starting_structure": "a calculated one from the Alexandria database"}, "ground_state": {"method": "r²SCAN", "program": "our DFT code", "energy_above_hull_meV_per_atom": 62, "magnetic_order": "none"}, "notes_on_the_results": {"notes": ["Within 1.5 eV of the Fermi level the density of states, per eV and atom and averaged over about 0.1 eV, is highest (1.03) at +1.10 eV. Within 1.5 eV of the Fermi level it is lowest (0.37) at −1.35 eV.", "The rest of the states lies in shells that aren't named, such as most elements' outer s, or in no orbital, as between the atoms. At the Fermi level it is so large that the named shells are a poor description. Most metals' empty p shells aren't projected on, so their neighbours' counts and shares take in part of that weight."]}, "run_times": {"this_property": ["Our DFT code, r²SCAN single point with density of states, 2 runs (10 atoms, 7×7×7 k-mesh, 13×13×13 k-mesh for the density of states): 37 to 38 s each on 16 vCPUs (AMD EPYC).", "Of these, the runs added for the analysis of the shells (methods run: r²SCAN) used 10 vCPU-minutes.", "Of these, the runs added for the analysis of the Fermi level (methods run: r²SCAN) used 9.9 vCPU-minutes.", "A calculation may also rest on runs that weren't added for it."]}}